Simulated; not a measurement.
{"property": "hyperfine couplings of a paramagnetic defect, as ESR and ENDOR would see them", "host": "rock-salt MgO", "formula": "MgO", "defect": "Fe on a site of Mg", "symbol": "Fe_Mg", "charge": -1, "spin_S": "3/2", "method": "Every coupling is calculated by DFT, and not measured, in the plane-wave PAW program VASP 6.6.1 (a patched build), with the tensors as in Szász, Hornos, Marsman and Gali (Phys. Rev. B 88, 075202). Each is under its method's name: the screened hybrid HSE06; DD-PBE0, an unscreened hybrid with a share of 1/ε∞ = 0.333 of exact exchange (with ε∞ from r²SCAN in our DFT code); the meta-GGA r²SCAN; or the GGA PBEsol. With less exact exchange a trapped carrier tends to spread further. The cell has 160 sites, on r²SCAN's lattice from our DFT code, with the Γ point alone, a cutoff of 405 eV and the PAW files Fe_pv, Mg_pv and O. The starting structure and the spin came from an earlier search over sites, shapes and spins, in r²SCAN and HSE06 in our DFT code. HSE06 relaxed it at that spin, aiming at forces under 0.05 eV/Å. Each method was then made self-consistent at that one structure and spin, from HSE06's orbitals. The contact term includes VASP's perturbative term for the core's polarisation at Fe and O, which VASP finds with a GGA's potential in every method. It leaves out the frozen core's polarisation at Mg. No zero-field splitting is given, since this method can't give one for spins on heavier atoms or on separate anions. The calculation is scalar-relativistic, with no spin–orbit coupling, and so has no g shift and no orbital term. It has no vibrations either. Nuclear spins, moments and abundances are from EasySpin's table, after Stone (IAEA INDC(NDS)-0658 and 0650).", "lab_check": "For transition-metal guests' own nuclei, the method missed its check against 28 measured couplings: HSE06's median error in a coupling's size was 39%, with 8 within 30%. DD-PBE0's was 39%, r²SCAN's 51% and PBEsol's 48%. Even the 16 d³ and d⁵ ions of V to Fe, which have little orbital moment, were all too small in size in HSE06, by 30 to 57%. The 5 d⁷ and d⁸ ions of Co, Ni and Cu, whose orbital term is left out, were all too large, by 15 to 216%. For nuclei other than transition-metal guests' own, the method passed its check against 73 measured couplings of 45 centres: HSE06's median error in a coupling's size was 7%, with 65 within 30%. DD-PBE0's was 7%, r²SCAN's 10% and PBEsol's 19%. HSE06's median error in 16 measured quadrupole couplings' sizes was 8%, and 58 of 71 centres had the point group of their source's model. Signs weren't checked, and many of the measured values were read from abstracts or from others' tables. Another 8 measured centres have no finished calculation.", "known_error": "In tests in HSE06 on a few centres, the largest coupling of the atom with the most spin changed by up to 7% in a cell twice as large (5 centres, in SiC, AlN, Si₃N₄ and HfO₂), by up to 3% with a higher cutoff and finer grids (9 centres), and by under 1% when relaxed further (10). In the first two of those tests, weaker couplings changed by up to 11% and 6%. All of those were at the Γ point. For five more centres in smaller cells of InGaZnO₄, In₂O₃ and ZnO, three of them at a mean-value point, the higher cutoff and finer grids changed none by over 4%. In narrower gaps the spin reaches further, and the errors are larger: for Se⁺ in Si, in PBEsol, 512 sites on a mesh changed the nearest Si's coupling by about 20%, and a weaker one by over a factor of two. Each PAW file was tested on a few small radicals or free ions, against all-electron X2C in PySCF in the same functional, with the coupling's operator by our own code. Each isotope below has VASP's error in a for the worst test with s-like spin, and for the worst with pure p or d spin, whose a comes from polarisation alone, where there was such a test. Those errors are percentages of the all-electron HSE06 value, and a positive one lies on the side away from zero. With p or d spin, much of r²SCAN's and PBEsol's difference from HSE06 in a is this error in the core's treatment, so b and the atoms' spins compare the functionals more fairly. The field gradients weren't tested in that way. Quadrupole couplings of B, Zn, Ga, Ge and In may be somewhat off. Searching 47 defects again, with three times the random moves, found a state that was over 0.1 eV lower at 5 of their 154 stable charges (3%), all in oxides.", "definitions": "Couplings are for H = S·A·I, with the state's whole spin S, and include the sign of the isotope's magnetic moment. The isotropic part a is the contact term. The axial part b is half of the dipolar principal value of largest size, so an axial tensor has a + 2b along its axis and a − b across it. At g = 2, 28.0 MHz splits a line by 1 mT. Vzz is the electric field gradient's principal value of largest size, and η is |Vxx − Vyy|/|Vzz|. In the methods other than HSE06, b and Vzz are from the principal values whose axes lie nearest to HSE06's. An atom's spin is the net spin, in electrons, of all the space that is nearer to it than to any other atom, so a vacancy's is shared among its neighbours. The parts by angular momentum are those within its PAW sphere, which misses much of a diffuse orbital and can take in some of a neighbour's. Places are in Å from the defect's middle. They and the axes are in the Cartesian frame of the primitive cell below. A small v is a vacancy.", "notes": ["In PBEsol the electrons didn't converge, or VASP stopped with an error, so no values are given there.", "Spin lies in the d shell of Fe. Except in high-spin d⁵ and octahedral d³, the missing orbital term can change its couplings by up to a factor of three, or even their sign."], "structure_in_HSE06": {"in_words": "One Fe lies on a 6-fold site of Mg, with 6 O at 2.22 to 2.23 Å.", "atoms_as_element_x_y_z_spin": ["Fe 0.00 0.00 0.00 2.86", "O 2.22 0.00 0.00 0.03", "O -2.22 0.00 0.00 0.03", "O 0.00 0.00 -2.23 0.02", "O 0.00 2.23 0.00 0.02", "O 0.00 -2.23 0.00 0.02", "O 0.00 0.00 2.23 0.02", "Mg 0.00 -2.07 -2.07 0.00", "Mg 0.00 2.08 -2.07 0.00", "Mg 0.00 2.07 2.07 0.00", "Mg 2.08 0.00 -2.08 0.00", "Mg 2.07 -2.08 0.00 0.00", "Mg 0.00 -2.08 2.08 0.00", "Mg -2.08 0.00 -2.08 0.00", "Mg -2.08 2.08 0.00 0.00", "Mg -2.08 0.00 2.08 0.00", "Mg 2.08 0.00 2.08 0.00", "Mg 2.08 2.08 0.00 0.00", "Mg -2.08 -2.08 0.00 0.00"]}, "spin_on_all_atoms_by_element": {"HSE06": {"Fe": 2.85, "Mg": -0.01, "O": 0.15}, "DD-PBE0": {"Fe": 2.87, "Mg": -0.01, "O": 0.14}, "r²SCAN": {"Fe": 2.84, "Mg": -0.01, "O": 0.17}}, "isotopes": {"⁵⁷Fe": {"I": "1/2", "γ/2π_MHz/T": 1.379, "natural_abundance_percent": 2.119, "tests_on_radicals": {"with pure d spin": {"all_electron_a_in_HSE06_MHz": -40.0, "VASP's_error_percent": {"HSE06": -3, "r²SCAN": 23, "PBEsol": 2}}}}, "¹⁷O": {"I": "5/2", "γ/2π_MHz/T": -5.774, "Q_barn": -0.0256, "natural_abundance_percent": 0.038, "tests_on_radicals": {"with s-like spin": {"all_electron_a_in_HSE06_MHz": -275, "VASP's_error_percent": {"HSE06": 3, "r²SCAN": 15, "PBEsol": 6}}, "with pure p spin": {"all_electron_a_in_HSE06_MHz": -58.8, "VASP's_error_percent": {"HSE06": 5, "r²SCAN": 69, "PBEsol": 19}}, "VASP's_error_in_b_in_HSE06_percent": 2}}, "²⁵Mg": {"I": "5/2", "γ/2π_MHz/T": -2.608, "Q_barn": 0.199, "natural_abundance_percent": 10.0, "tests_on_radicals": {"with s-like spin": {"all_electron_a_in_HSE06_MHz": -177, "VASP's_error_percent": {"HSE06": 0, "r²SCAN": -6, "PBEsol": 0}}, "VASP's_error_in_b_in_HSE06_percent": 1}}}, "about_the_shells": "No symmetry was imposed on the runs. The approximate point group has those of the crystal's operations that keep the nearby atoms within 0.07 Å (0.2 Å in a flexible network, if its bonds match), and the main spins and their couplings within 15%, in HSE06 or on a mesh if one was run. Spins and tensors are averaged over it, since the supercell and its k-point often have less symmetry than the defect. Where they split like nuclei by more than that, the group found is too low. A shell is the nuclei of one element that lie about as far from the defect's middle and whose principal values match within about 5% of the largest, by symmetry or by chance. Its values are their mean, and its place, neighbours and axis are those of one of them. Only the defect's own atoms, those with the most spin and the most strongly coupled are given, and none that lies nearly as close to the defect's image in the next cell. The values are for one frozen structure, whose spin can be gathered on fewer atoms than ESR finds. A real centre that hops or tunnels between like distortions shows their average, and one on another of the host's sites may differ.", "approximate_point_group": "D2h", "shells": [{"nucleus": "⁵⁷Fe", "count": 1, "role": "the defect's own and the one with the most spin in HSE06", "place_Å": "0.00 0.00 0.00", "neighbours": "6 O at 2.22 to 2.23 Å", "spin_on_each_atom": {"HSE06": 2.855, "DD-PBE0": 2.867, "r²SCAN": 2.836}, "spin_in_its_sphere_in_HSE06": {"s": 0.009, "p": 0.009, "d": 2.809}, "isotropic_a_MHz": {"HSE06": -22.0, "DD-PBE0": -23.0, "r²SCAN": -19.2}, "core's_part_of_a_in_HSE06_MHz": -30.6, "axial_b_MHz": {"HSE06": -3.77, "DD-PBE0": -3.72, "r²SCAN": -3.39}, "principal_values_in_HSE06_MHz": [-29.5, -19.9, -16.5], "axis_of_b_in_HSE06": "0.00 0.71 0.71"}, {"nucleus": "¹⁷O", "count": 4, "place_Å": "0.00 -2.23 0.00", "from_the_nearest_atom_with_the_most_spin_Å": 2.23, "neighbours": "5 Mg at 2.00 to 2.08 Å and 1 Fe at 2.23 Å", "spin_on_each_atom": {"HSE06": 0.023, "DD-PBE0": 0.021, "r²SCAN": 0.026}, "spin_in_its_sphere_in_HSE06": {"s": 0.004, "p": 0.014}, "isotropic_a_MHz": {"HSE06": -11.1, "DD-PBE0": -10.8, "r²SCAN": -12.6}, "core's_part_of_a_in_HSE06_MHz": 0.69, "axial_b_MHz": {"HSE06": -1.68, "DD-PBE0": -1.66, "r²SCAN": -1.77}, "principal_values_in_HSE06_MHz": [-14.5, -9.93, -8.98], "axis_of_b_in_HSE06": "0.00 1.00 -0.05", "quadrupole_coupling_eQVzz/h_MHz": {"HSE06": -0.29, "DD-PBE0": -0.23, "r²SCAN": -0.34}, "η_in_HSE06": 0.97}, {"nucleus": "¹⁷O", "count": 2, "place_Å": "2.22 0.00 0.00", "from_the_nearest_atom_with_the_most_spin_Å": 2.22, "neighbours": "5 Mg at 2.01 to 2.09 Å and 1 Fe at 2.22 Å", "spin_on_each_atom": {"HSE06": 0.029, "DD-PBE0": 0.027, "r²SCAN": 0.032}, "spin_in_its_sphere_in_HSE06": {"s": 0.003, "p": 0.016}, "isotropic_a_MHz": {"HSE06": -10.3, "DD-PBE0": -10.0, "r²SCAN": -11.5}, "core's_part_of_a_in_HSE06_MHz": 0.84, "axial_b_MHz": {"HSE06": -1.39, "DD-PBE0": -1.38, "r²SCAN": -1.48}, "principal_values_in_HSE06_MHz": [-13.1, -9.97, -7.88], "axis_of_b_in_HSE06": "1.00 0.00 0.00", "quadrupole_coupling_eQVzz/h_MHz": {"HSE06": 0.41, "DD-PBE0": 0.38, "r²SCAN": 0.45}, "η_in_HSE06": 0.25}, {"nucleus": "²⁵Mg", "count": 4, "place_Å": "0.00 0.00 -4.22", "from_the_nearest_atom_with_the_most_spin_Å": 4.22, "neighbours": "6 O at 2.00 to 2.11 Å", "spin_on_each_atom": {"HSE06": 0.003, "DD-PBE0": 0.003, "r²SCAN": 0.003}, "spin_in_its_sphere_in_HSE06": {"s": 0.001, "p": 0.001}, "isotropic_a_MHz": {"HSE06": -0.74, "DD-PBE0": -0.67, "r²SCAN": -0.84}, "axial_b_MHz": {"HSE06": -0.1, "DD-PBE0": -0.1, "r²SCAN": -0.1}, "principal_values_in_HSE06_MHz": [-0.94, -0.64, -0.64], "axis_of_b_in_HSE06": "0.00 0.02 1.00", "quadrupole_coupling_eQVzz/h_MHz": {"HSE06": -5.26, "DD-PBE0": -5.29, "r²SCAN": -5.3}, "η_in_HSE06": 0.03}, {"nucleus": "²⁵Mg", "count": 2, "place_Å": "4.23 0.00 0.00", "from_the_nearest_atom_with_the_most_spin_Å": 4.23, "neighbours": "6 O at 2.01 to 2.11 Å", "spin_on_each_atom": {"HSE06": 0.003, "DD-PBE0": 0.002, "r²SCAN": 0.003}, "spin_in_its_sphere_in_HSE06": {"s": 0.001, "p": 0.001}, "isotropic_a_MHz": {"HSE06": -0.66, "DD-PBE0": -0.59, "r²SCAN": -0.71}, "axial_b_MHz": {"HSE06": -0.1, "DD-PBE0": -0.09, "r²SCAN": -0.1}, "principal_values_in_HSE06_MHz": [-0.85, -0.57, -0.56], "axis_of_b_in_HSE06": "1.00 0.00 0.00", "quadrupole_coupling_eQVzz/h_MHz": {"HSE06": -4.77, "DD-PBE0": -4.8, "r²SCAN": -4.81}, "η_in_HSE06": 0.04}], "agreement_between_methods": {"about": "Each is against HSE06. The overlap is 1 − Σ|s − s′|/Σ(|s| + |s′|) over all atoms, and is 1 where their spins are the same. The counts and the mean are over the shells above that have a principal value of 5 MHz or more in HSE06, and the mean is of the changes' sizes, in the principal value whose axis lies nearest to that of HSE06's largest.", "DD-PBE0": {"overlap_of_the_atoms'_spins": 1.0, "shells_with_the_same_sign_of_a": "3 of 3", "same_strongest_shell": true, "mean_change_in_the_largest_principal_value_percent": 3}, "r²SCAN": {"overlap_of_the_atoms'_spins": 0.99, "shells_with_the_same_sign_of_a": "3 of 3", "same_strongest_shell": true, "mean_change_in_the_largest_principal_value_percent": 11}}, "host_crystal": {"space_group": "Fm-3m", "primitive_cell_Å": ["2.1019 -2.1019 0.0000", "-2.1019 0.0000 -2.1019", "2.1019 2.1019 0.0000"], "supercell_matrix": [[1, 4, 5], [-1, -2, 3], [3, -2, -1]], "nearest_image_Å": 12.6}, "run_times": ["a rough start in PBEsol or PBEsol+U, an HSE06 relaxation, and the couplings in HSE06 and then in the three other methods, in VASP (160 atoms): 9,762 s on 16 vCPUs (AMD EPYC)."]}